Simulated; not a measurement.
{"formula": "Y2ScP3", "space_group": "I4/mmm", "property": "relaxed structure and formation energy", "method": {"name": "r²SCAN", "program": "dft", "known_error": "On compounds other than oxides and halides in our tests, it missed measured formation enthalpies by 0.06 eV per atom and volumes by 1.6% on average. Its competing phases and elements may have used any of our builds. Put on one zero, their energies agreed within 0.13 meV per atom in nine of ten, but about one magnetic run in fifty ended in another state."}, "notes": ["A learned potential took the relaxation's first steps, and DFT finished it. No distortion of lower symmetry was looked for, except any that an order of spins or orbitals brings, so the crystal may be unstable against one.", "The hull is built from a list of measured and predicted phases of these elements, in the same method. Most of those were relaxed by a learned potential and then loosely by DFT, which in a few left the potential's cell as it was.", "In our tests the cohesive energies of 22 transition metals missed by 0.4 eV per atom on average, and a compound carries its elements' errors in proportion.", "The states at the Fermi level are averaged over about 0.1 eV.", "A label such as P1 counts that element's sites, in the structure's order.", "Our list of phases has no other structure of this formula, so none was compared."], "structure": {"cell": {"a": 3.948, "c": 16.673}, "sites": [["Y", "4e", 0, 0, 0.3344], ["Sc", "2a", 0, 0, 0], ["P", "2b", 0, 0, 0.5], ["P", "4e", 0, 0, 0.1624]], "relaxed_in": "r²SCAN", "before_relaxation": {"source": "a calculated one from the Alexandria database", "space_group": "I4/mmm", "cell": {"a": 3.943, "c": 16.656}, "sites": [["Y", "4e", 0, 0, 0.3342], ["Sc", "2a", 0, 0, 0], ["P", "2b", 0, 0, 0.5], ["P", "4e", 0, 0, 0.1622]]}}, "values": {"formation_energy_eV_per_atom": -1.774, "energy_above_hull_meV_per_atom": 38, "cohesive_energy_eV_per_atom": 5.51, "band_gap_eV": 0.0, "states_at_fermi_level_per_eV_per_atom": 0.08, "unenhanced_sommerfeld_coefficient_mJ_per_K2_per_mol_of_atoms": 0.2, "density_g_per_cm3": 4.03, "volume_Å3_per_atom": 21.66, "magnetic_order": "none", "dimensions_of_bonding": 3, "is_polar": false, "nearest_neighbours_Å": {"Sc–P": 2.71, "Y–P": 2.76}, "neighbours": {"Y": "6 P (1 at 2.76, 4 at 2.79 and 1 at 2.87 Å) [YP₆ octahedron]", "Sc": "6 P (2 at 2.71 and 4 at 2.79 Å) [ScP₆ octahedron]", "P1": "2 Y at 2.76 Å and 4 Sc at 2.79 Å", "P2": "1 Sc at 2.71 Å and 5 Y (4 at 2.79 and 1 at 2.87 Å)"}, "shortest_distances_of_other_pairs_Å": {"Y–Sc": 3.93, "Y–Y": 3.95, "Sc–Sc": 3.95}, "lowest_mixture_of_other_formulas": [{"formula": "YP", "space_group": "Fm-3m", "share_of_atoms": 0.667, "formation_energy_eV_per_atom": -1.872, "structure_is_from": "the Materials Project"}, {"formula": "ScP", "space_group": "Fm-3m", "share_of_atoms": 0.333, "formation_energy_eV_per_atom": -1.693, "structure_is_from": "the Materials Project"}], "energy_above_that_mixture_meV_per_atom": 38}, "notes_on_the_results": {"notes": ["Through its 6 P, Y shares edges with 8 Y and 4 Sc, and corners with 5 Y (Y–P–Y 178 to 180°) and 1 Sc. Through its 6 P, Sc shares edges with 8 Y and 4 Sc, and corners with 2 Y and 4 Sc (Sc–P–Sc 180°).", "The formation energy is relative to hcp Y (ferromagnetic in r²SCAN, unlike the real metal; the moments lower that metal by about 40 meV per Y atom), hcp Sc (ferromagnetic in r²SCAN, unlike the real metal; the moments lower that metal by about 40 meV per Sc atom) and black P (measured enthalpies usually start from red P or else from white P, which lies higher).", "No lower state came from starting with parallel spins.", "It has no gap, as the valence and conduction bands overlap, by at least 0.69 eV."]}, "run_times": {"relaxation_and_ground_state": ["The learned potential PET-MAD, first guess at the structure, which DFT may not use (6 atoms): 10 s on 4 vCPUs (AMD EPYC).", "r²SCAN single point, 5 runs (6 atoms): from 5 s (243 k-points, light settings) to 8 s (675 k-points) on 4 vCPUs, summing to 31 s.", "r²SCAN relaxation (6 atoms, 400 k-points, 4 steps): 13 s on 4 vCPUs (AMD EPYC).", "r²SCAN single point with band energies, 2 runs (6 atoms, 400 k-points): 6 s (bands at 23 k-points) and 9 s (bands at 157 k-points) on 4 vCPUs (AMD EPYC).", "r²SCAN single point with band energies (6 atoms, 400 k-points, bands at 545 k-points): 7 s on 16 vCPUs (AMD EPYC).", "Together these used 6.5 vCPU-minutes."]}}